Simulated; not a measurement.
{"material": "TiAl₂ on InAs(001)", "family": "metallic compounds on III–V and II–VI semiconductors", "design": {"semiconductor": "InAs", "face": "(001)", "contact": "TiAl2"}, "name": "TiAl₂ on InAs(001)", "semiconductor": "InAs", "semiconductor_face": "(001)", "contact": "TiAl2", "contact_structure": "relaxed from COD 1528043", "contact_space_group": "Cmmm", "spin": "none, so any magnetic order is left out", "terminating_element": null, "segregated_element": null, "method": "Periodic cells of alternating semiconductor and contact, each with two interfaces and its own orientation of the contact, which takes the strain. The learned potential PET-MAD chose each cell's endings and arrangement. Our DFT code then relaxed all but the semiconductor's middle in r²SCAN (PAW, 480 eV). A barrier joins r²SCAN's Fermi level to the bulk's HSE06 band edges through the electrostatic potential in that middle, with spin–orbit coupling in the valence edge. It and the interface energy are means of the cell's two interfaces. The interface energy is against the bulk semiconductor and the strained contact, whose strain energy is the learned potential's, at the chemical potentials given, which are in the middle of any range that is left free, and against the pure element for any added atoms. That with no reservoir has each cell at the potentials that favour it least, of those that the two crystals allow. A relaxation has settled once its forces are under 0.12 eV/Å and the next step promises under 0.03 eV, or once they are under 0.35 eV/Å and two steps have gained under 0.03 eV.", "check_against_measurements": {"summary": "This method failed its comparison with measurements on such contacts. Against 47 published barriers of cleanly laid contacts on III–V crystals, nearly all pure metals and two on an antimony-covered face, it was 0.30 eV off (root mean square), and 0.19 eV too low on average. The difference between two contacts on one crystal was 0.22 eV off, which is worse than the 0.17 eV of predicting none, though the difference between two semiconductors under one metal did beat that. These compounds, the ordered alloys and interface energies are unchecked. So these values are this method's, and aren't known to be a real contact's.", "properties": {}}, "notes": ["arsenic's chemical potential is against its layers as r²SCAN relaxed them, which lie much further apart than in grey arsenic", "every interface is clean and at 0 K; the search lets the outer 3 to 4 Å of each crystal mix, which for a reactive metal can take up most or all of the contact, as that may be only 11 Å thick", "the search is short and can miss the lowest arrangement, and the barriers have no image lowering or band bending", "the k-mesh is shifted to leave out the zone's centre, so states at a band's very edge aren't sampled; a negative barrier means that the Fermi level lies in the band, and its size is rough", "VASP supplied the band edges' small steps from the k-mesh to the true extrema, and the spin–orbit shift"], "caution": "Some of these results are doubtful; see the notes after them.", "electron_barrier_eV": -0.44, "hole_barrier_eV": 0.69, "hse06_band_gap_eV": 0.25, "interface_energy_J_per_m2": 0.85, "interface_energy_with_no_reservoir_J_per_m2": 1.4, "values_are": "means over the cells", "cells_without_a_result": 0, "barrier_standard_error_eV": 0.12, "barrier_standard_error_is": "from the difference between a cell's two interfaces", "chemical_potentials_against_the_elements_eV": {"In": -0.39, "As": -0.39, "Ti": -0.71, "Al": -0.36}, "cells": [{"contact_face": "(010)", "contact_strains_percent": [-1.3, -3.2], "area_angstrom2": 74.6, "formula": "Al43As32In28Ti27", "electron_barrier_eV": -0.45, "hole_barrier_eV": 0.7, "interface_energy_J_per_m2": 0.76, "rough_electron_barriers_at_the_semiconductors_upper_and_lower_faces_from_the_field_in_its_middle_eV": [-0.74, -0.15], "k_mesh": [4, 4, 1], "largest_force_eV_per_angstrom": 0.098, "relaxation_settled": true, "thickest_mixed_layer_angstrom": 0.5, "contact_atoms": 70, "contact_atoms_over_3.6_angstrom_from_the_semiconductors": 41, "structure_from_the_learned_potential": {"lattice_angstrom": [[8.638, 0.0, 0.0], [0.0, 8.638, 0.0], [4.124, -3.561, 36.486]], "species": ["Al", "Ti", "Ti", "Ti", "Ti", "Ti", "Al", "Al", "Al", "Al", "As", "As", "Al", "Al", "Al", "Ti", "Ti", "Ti", "Ti", "Ti", "As", "As", "In", "In", "In", "In", "As", "As", "As", "As", "In", "In", "In", "In", "As", "As", "As", "As", "In", "In", "In", "In", "As", "As", "As", "As", "In", "In", "In", "In", "As", "As", "As", "As", "In", "In", "In", "In", "As", "As", "As", "As", "In", "In", "In", "In", "As", "As", "As", "As", "In", "In", "In", "Ti", "Ti", "In", "As", "As", "As", "As", "Al", "Al", "Al", "Al", "Ti", "Al", "Ti", "Ti", "Ti", "Ti", "Al", "Al", "Al", "Al", "Al", "Al", "Al", "Al", "Al", "Al", "Ti", "Ti", "Ti", "Ti", "Ti", "Al", "Al", "Al", "Al", "Al", "Al", "Al", "Al", "Al", "Al", "Ti", "Ti", "Ti", "Ti", "Ti", "Al", "Al", "Al", "Al", "Al", "Al", "Al", "Al", "Al", "Al"], "cartesian_positions_angstrom": [[8.639, 6.474, -13.16], [2.603, 5.588, -13.177], [6.038, 7.355, -13.176], [4.321, 2.152, -13.153], [7.793, 3.894, -13.135], [0.848, 0.413, -13.137], [3.466, 8.2, -13.041], [5.173, 4.745, -13.039], [1.737, 3.001, -12.994], [6.905, 1.306, -12.993], [1.752, 7.224, -11.154], [6.889, 5.726, -11.154], [3.478, 3.835, -11.133], [5.162, 0.466, -11.13], [8.64, 2.154, -11.102], [0.762, 4.878, -10.959], [7.881, 8.072, -10.964], [4.319, 6.47, -10.911], [2.482, 1.027, -10.756], [6.162, 3.288, -10.753], [6.867, 1.183, -9.448], [1.776, 3.133, -9.444], [4.696, 4.254, -8.424], [3.933, 0.062, -8.42], [7.894, 4.201, -8.322], [0.734, 0.118, -8.317], [4.32, 6.476, -6.996], [4.32, 2.159, -6.834], [0.0, 6.476, -7.01], [0.001, 2.161, -6.776], [6.478, 2.16, -5.344], [6.478, 6.478, -5.344], [2.16, 2.16, -5.344], [2.16, 6.478, -5.344], [6.478, 4.319, -3.818], [6.478, 0.0, -3.818], [2.16, 4.319, -3.818], [2.16, 0.0, -3.818], [0.0, 0.0, -2.29], [0.0, 4.319, -2.29], [4.319, 0.0, -2.29], [4.319, 4.319, -2.29], [0.0, 2.16, -0.764], [0.0, 6.478, -0.764], [4.319, 2.16, -0.764], [4.319, 6.478, -0.764], [2.16, 6.478, 0.764], [2.16, 2.16, 0.764], [6.478, 6.478, 0.764], [6.478, 2.16, 0.764], [2.16, 0.0, 2.29], [2.16, 4.319, 2.29], [6.478, 0.0, 2.29], [6.478, 4.319, 2.29], [4.319, 4.319, 3.818], [4.319, 0.0, 3.818], [0.0, 4.319, 3.818], [0.0, 0.0, 3.818], [4.319, 6.478, 5.344], [4.319, 2.16, 5.344], [0.0, 6.478, 5.344], [0.0, 2.16, 5.344], [6.469, 2.272, 6.863], [6.482, 6.587, 6.836], [2.17, 2.087, 6.861], [2.157, 6.413, 6.883], [6.337, 8.723, 8.409], [1.679, 4.204, 8.412], [2.61, 8.577, 8.422], [6.549, 4.46, 8.456], [0.146, 8.604, 9.179], [4.133, 4.521, 9.296], [7.594, 4.364, 10.958], [1.85, 3.841, 10.992], [2.984, 0.343, 11.009], [5.71, 8.18, 11.023], [2.694, 6.316, 11.325], [8.26, 6.994, 11.353], [0.706, 1.469, 11.383], [4.105, 2.754, 11.439], [5.861, 3.786, 13.145], [7.523, 0.406, 13.163], [0.72, 5.437, 13.196], [4.133, 7.208, 13.207], [1.474, 8.091, 13.235], [2.385, 2.046, 13.313], [8.458, 2.953, 13.326], [4.948, 1.139, 13.341], [6.735, 6.39, 13.362], [3.266, 4.617, 13.372], [6.706, 2.065, 15.234], [8.453, 7.248, 15.236], [4.984, 5.491, 15.251], [7.588, 4.651, 15.262], [2.387, 6.369, 15.273], [0.654, 1.184, 15.274], [5.849, 8.1, 15.271], [3.243, 0.294, 15.275], [4.125, 2.895, 15.29], [1.53, 3.774, 15.304], [8.435, 2.913, 17.183], [3.265, 4.635, 17.186], [1.526, 8.091, 17.181], [6.712, 6.368, 17.163], [4.995, 1.181, 17.179], [0.664, 5.506, 17.363], [4.122, 7.229, 17.365], [2.397, 2.042, 17.363], [7.576, 0.317, 17.359], [5.854, 3.776, 17.369], [7.577, 4.645, 19.271], [2.393, 6.37, 19.275], [0.67, 1.18, 19.273], [5.854, 8.089, 19.271], [4.124, 2.909, 19.276], [1.528, 3.781, 19.456], [4.984, 5.508, 19.454], [3.262, 0.314, 19.459], [8.443, 7.231, 19.457], [6.721, 2.041, 19.452], [0.663, 5.515, 21.379], [4.125, 7.232, 21.386], [2.392, 2.047, 21.361], [7.586, 0.31, 21.378], [5.857, 3.779, 21.359], [3.254, 4.655, 21.37], [6.706, 6.366, 21.392], [4.996, 1.168, 21.368], [1.542, 8.095, 21.393], [8.443, 2.912, 21.367]]}, "structure_relaxed_in_r2scan": {"lattice_angstrom": [[8.638, 0.0, 0.0], [0.0, 8.638, 0.0], [4.122, -3.564, 36.515]], "species": ["Al", "Ti", "Ti", "Ti", "Ti", "Ti", "Al", "Al", "Al", "Al", "As", "As", "Al", "Al", "Al", "Ti", "Ti", "Ti", "Ti", "Ti", "As", "As", "In", "In", "In", "In", "As", "As", "As", "As", "In", "In", "In", "In", "As", "As", "As", "As", "In", "In", "In", "In", "As", "As", "As", "As", "In", "In", "In", "In", "As", "As", "As", "As", "In", "In", "In", "In", "As", "As", "As", "As", "In", "In", "In", "In", "As", "As", "As", "As", "In", "In", "In", "Ti", "Ti", "In", "As", "As", "As", "As", "Al", "Al", "Al", "Al", "Ti", "Al", "Ti", "Ti", "Ti", "Ti", "Al", "Al", "Al", "Al", "Al", "Al", "Al", "Al", "Al", "Al", "Ti", "Ti", "Ti", "Ti", "Ti", "Al", "Al", "Al", "Al", "Al", "Al", "Al", "Al", "Al", "Al", "Ti", "Ti", "Ti", "Ti", "Ti", "Al", "Al", "Al", "Al", "Al", "Al", "Al", "Al", "Al", "Al"], "cartesian_positions_angstrom": [[8.639, 6.474, -13.168], [2.601, 5.59, -13.196], [6.039, 7.36, -13.196], [4.321, 2.155, -13.181], [7.789, 3.896, -13.162], [0.854, 0.417, -13.16], [3.471, 8.205, -13.038], [5.169, 4.744, -13.04], [1.732, 3.001, -12.995], [6.909, 1.314, -12.994], [1.757, 7.234, -11.164], [6.881, 5.716, -11.162], [3.475, 3.824, -11.14], [5.166, 0.485, -11.14], [8.638, 2.156, -11.108], [0.763, 4.888, -10.959], [7.876, 8.059, -10.957], [4.32, 6.475, -10.935], [2.466, 1.004, -10.738], [6.172, 3.308, -10.737], [6.855, 1.166, -9.443], [1.785, 3.149, -9.441], [4.744, 4.27, -8.432], [3.896, 0.044, -8.432], [7.882, 4.21, -8.331], [0.755, 0.108, -8.329], [4.319, 6.476, -6.956], [4.319, 2.158, -6.835], [-0.0, 6.477, -6.974], [-0.0, 2.16, -6.766], [6.478, 2.16, -5.344], [6.478, 6.478, -5.344], [2.16, 2.16, -5.344], [2.16, 6.478, -5.344], [6.478, 4.319, -3.818], [6.478, 0.0, -3.818], [2.16, 4.319, -3.818], [2.16, 0.0, -3.818], [0.0, 0.0, -2.29], [0.0, 4.319, -2.29], [4.319, 0.0, -2.29], [4.319, 4.319, -2.29], [0.0, 2.16, -0.764], [0.0, 6.478, -0.764], [4.319, 2.16, -0.764], [4.319, 6.478, -0.764], [2.16, 6.478, 0.764], [2.16, 2.16, 0.764], [6.478, 6.478, 0.764], [6.478, 2.16, 0.764], [2.16, 0.0, 2.29], [2.16, 4.319, 2.29], [6.478, 0.0, 2.29], [6.478, 4.319, 2.29], [4.319, 4.319, 3.818], [4.319, 0.0, 3.818], [0.0, 4.319, 3.818], [0.0, 0.0, 3.818], [4.319, 6.478, 5.344], [4.319, 2.16, 5.344], [0.0, 6.478, 5.344], [0.0, 2.16, 5.344], [6.468, 2.255, 6.875], [6.482, 6.56, 6.852], [2.168, 2.096, 6.864], [2.161, 6.403, 6.888], [6.29, 8.708, 8.414], [1.641, 4.208, 8.353], [2.584, 8.58, 8.393], [6.546, 4.424, 8.462], [0.118, 8.603, 9.212], [4.113, 4.558, 9.314], [7.578, 4.373, 10.994], [1.865, 3.913, 10.999], [3.022, 0.335, 11.027], [5.736, 8.121, 11.072], [2.779, 6.329, 11.287], [8.362, 6.961, 11.344], [0.76, 1.475, 11.428], [4.093, 2.769, 11.484], [5.866, 3.786, 13.159], [7.545, 0.408, 13.196], [0.729, 5.431, 13.227], [4.118, 7.21, 13.237], [1.489, 8.103, 13.293], [2.399, 2.062, 13.315], [8.454, 2.952, 13.364], [4.948, 1.127, 13.358], [6.754, 6.41, 13.354], [3.259, 4.645, 13.397], [6.698, 2.064, 15.252], [8.45, 7.247, 15.263], [4.991, 5.499, 15.25], [7.584, 4.649, 15.273], [2.388, 6.374, 15.291], [0.65, 1.19, 15.292], [5.851, 8.097, 15.277], [3.253, 0.302, 15.296], [4.136, 2.904, 15.307], [1.533, 3.784, 15.32], [8.438, 2.914, 17.194], [3.257, 4.638, 17.187], [1.538, 8.102, 17.186], [6.703, 6.367, 17.165], [4.994, 1.18, 17.194], [0.663, 5.51, 17.387], [4.122, 7.23, 17.38], [2.396, 2.049, 17.385], [7.577, 0.317, 17.383], [5.853, 3.779, 17.386], [7.574, 4.645, 19.284], [2.393, 6.367, 19.282], [0.67, 1.18, 19.282], [5.853, 8.09, 19.279], [4.123, 2.914, 19.286], [1.521, 3.783, 19.482], [4.988, 5.516, 19.486], [3.261, 0.312, 19.48], [8.44, 7.227, 19.494], [6.722, 2.039, 19.475], [0.664, 5.515, 21.395], [4.125, 7.231, 21.4], [2.386, 2.045, 21.376], [7.581, 0.308, 21.395], [5.86, 3.778, 21.376], [3.249, 4.657, 21.38], [6.704, 6.366, 21.408], [4.999, 1.166, 21.379], [1.544, 8.096, 21.406], [8.442, 2.911, 21.386]]}}, {"contact_face": "(001)", "contact_strains_percent": [4.0, 1.2], "area_angstrom2": 74.6, "formula": "Al40As38In32Ti25", "electron_barrier_eV": -0.51, "hole_barrier_eV": 0.76, "interface_energy_J_per_m2": 0.81, "rough_electron_barriers_at_the_semiconductors_upper_and_lower_faces_from_the_field_in_its_middle_eV": [-0.33, -0.69], "k_mesh": [4, 4, 1], "largest_force_eV_per_angstrom": 0.108, "relaxation_settled": true, "thickest_mixed_layer_angstrom": 0.6, "contact_atoms": 65, "contact_atoms_over_3.6_angstrom_from_the_semiconductors": 43, "structure_from_the_learned_potential": {"lattice_angstrom": [[8.638, 0.0, 0.0], [0.0, 8.638, 0.0], [-0.885, 1.637, 39.76]], "species": ["Al", "Al", "Al", "Al", "Al", "Al", "Al", "Al", "Al", "Ti", "Al", "Ti", "Ti", "Al", "Ti", "Ti", "Al", "Ti", "As", "As", "As", "As", "As", "Al", "In", "In", "In", "In", "As", "As", "As", "As", "In", "In", "In", "In", "As", "As", "As", "As", "In", "In", "In", "In", "As", "As", "As", "As", "In", "In", "In", "In", "As", "As", "As", "As", "In", "In", "In", "In", "As", "As", "As", "As", "In", "In", "In", "In", "As", "As", "As", "As", "In", "In", "In", "In", "As", "As", "As", "As", "In", "In", "In", "Ti", "In", "As", "As", "As", "As", "As", "Ti", "Ti", "Ti", "Ti", "Al", "Al", "Al", "Ti", "Ti", "Al", "Al", "Al", "Al", "Al", "Al", "Al", "Al", "Al", "Ti", "Ti", "Ti", "Ti", "Ti", "Ti", "Al", "Al", "Al", "Al", "Al", "Al", "Al", "Al", "Al", "Al", "Al", "Al", "Ti", "Ti", "Ti", "Ti", "Ti", "Ti", "Al", "Al", "Al"], "cartesian_positions_angstrom": [[2.218, 2.802, -16.86], [2.11, 8.46, -16.809], [5.11, 8.525, -16.799], [7.82, 8.381, -16.784], [2.079, 5.55, -16.777], [7.883, 2.714, -16.75], [7.96, 5.669, -16.752], [4.985, 2.659, -16.746], [5.091, 5.621, -16.731], [3.446, 1.188, -14.961], [0.69, 1.289, -14.908], [0.667, 4.038, -14.864], [3.651, 4.261, -14.853], [3.577, 7.054, -14.824], [0.858, 7.122, -14.786], [6.551, 1.328, -14.753], [6.447, 4.06, -14.66], [6.383, 7.032, -14.611], [2.205, 2.691, -13.253], [8.076, 5.469, -13.178], [4.81, 0.118, -13.137], [8.129, 0.027, -13.11], [4.842, 5.407, -12.97], [2.14, 8.581, -12.717], [2.122, 5.736, -12.452], [6.442, 2.203, -11.98], [6.56, 6.272, -11.054], [2.187, 2.463, -10.588], [2.186, 8.591, -10.117], [6.491, 0.059, -10.074], [6.479, 3.971, -9.859], [2.114, 4.887, -9.838], [8.61, 8.612, -8.5], [4.381, 8.617, -8.486], [4.328, 4.333, -8.341], [8.597, 4.306, -8.299], [4.328, 6.512, -6.884], [4.294, 2.123, -6.908], [-0.008, 6.511, -6.883], [0.027, 2.096, -6.894], [6.478, 2.16, -5.344], [6.478, 6.478, -5.344], [2.16, 2.16, -5.344], [2.16, 6.478, -5.344], [6.478, 4.319, -3.818], [6.478, 0.0, -3.818], [2.16, 4.319, -3.818], [2.16, 0.0, -3.818], [0.0, 0.0, -2.29], [0.0, 4.319, -2.29], [4.319, 0.0, -2.29], [4.319, 4.319, -2.29], [0.0, 2.16, -0.764], [0.0, 6.478, -0.764], [4.319, 2.16, -0.764], [4.319, 6.478, -0.764], [2.16, 6.478, 0.764], [2.16, 2.16, 0.764], [6.478, 6.478, 0.764], [6.478, 2.16, 0.764], [2.16, 0.0, 2.29], [2.16, 4.319, 2.29], [6.478, 0.0, 2.29], [6.478, 4.319, 2.29], [4.319, 4.319, 3.818], [4.319, 0.0, 3.818], [0.0, 4.319, 3.818], [0.0, 0.0, 3.818], [4.319, 6.478, 5.344], [4.319, 2.16, 5.344], [0.0, 6.478, 5.344], [0.0, 2.16, 5.344], [6.506, 2.072, 6.882], [6.478, 6.296, 6.85], [2.148, 2.291, 6.837], [2.121, 6.601, 6.883], [6.924, 4.184, 8.407], [2.155, 4.456, 8.441], [1.967, 0.216, 8.435], [6.745, 8.423, 8.419], [4.353, 0.127, 9.419], [4.578, 4.272, 9.462], [1.133, 1.34, 10.774], [7.02, 7.401, 10.853], [1.322, 4.351, 10.958], [4.464, 6.676, 11.165], [4.131, 2.116, 11.271], [7.056, 4.688, 11.394], [0.942, 7.157, 11.472], [7.057, 1.231, 11.499], [5.804, 2.99, 13.059], [5.392, 8.602, 13.067], [2.77, 5.978, 13.1], [2.541, 2.804, 13.115], [2.648, 0.064, 13.2], [5.631, 5.824, 13.251], [8.492, 2.902, 13.253], [8.387, 5.696, 13.321], [8.562, 0.116, 13.322], [4.093, 4.289, 15.042], [4.209, 1.562, 15.089], [4.133, 7.251, 15.12], [1.371, 4.421, 15.145], [7.049, 7.312, 15.15], [6.924, 1.407, 15.161], [7.016, 4.323, 15.174], [1.286, 1.488, 15.178], [1.211, 7.178, 15.189], [5.474, 8.582, 17.107], [8.371, 5.699, 17.1], [2.624, 2.834, 17.095], [2.813, 5.882, 17.096], [5.657, 3.013, 17.097], [8.547, 0.132, 17.104], [5.573, 5.795, 17.089], [8.46, 2.917, 17.122], [2.709, 0.044, 17.111], [4.14, 7.231, 19.058], [7.018, 4.359, 19.06], [1.266, 1.478, 19.062], [1.328, 4.424, 19.064], [4.203, 1.546, 19.061], [7.087, 7.294, 19.055], [6.957, 1.421, 19.061], [1.205, 7.171, 19.062], [4.081, 4.302, 19.064], [5.492, 8.573, 20.998], [8.356, 5.704, 21.024], [2.614, 2.824, 21.023], [2.818, 5.904, 21.028], [5.672, 3.023, 21.028], [8.554, 0.117, 21.016], [5.585, 5.804, 21.032], [8.447, 2.913, 21.011], [2.714, 0.035, 21.022]]}, "structure_relaxed_in_r2scan": {"lattice_angstrom": [[8.638, 0.0, 0.0], [0.0, 8.638, 0.0], [-0.902, 1.674, 39.755]], "species": ["Al", "Al", "Al", "Al", "Al", "Al", "Al", "Al", "Al", "Ti", "Al", "Ti", "Ti", "Al", "Ti", "Ti", "Al", "Ti", "As", "As", "As", "As", "As", "Al", "In", "In", "In", "In", "As", "As", "As", "As", "In", "In", "In", "In", "As", "As", "As", "As", "In", "In", "In", "In", "As", "As", "As", "As", "In", "In", "In", "In", "As", "As", "As", "As", "In", "In", "In", "In", "As", "As", "As", "As", "In", "In", "In", "In", "As", "As", "As", "As", "In", "In", "In", "In", "As", "As", "As", "As", "In", "In", "In", "Ti", "In", "As", "As", "As", "As", "As", "Ti", "Ti", "Ti", "Ti", "Al", "Al", "Al", "Ti", "Ti", "Al", "Al", "Al", "Al", "Al", "Al", "Al", "Al", "Al", "Ti", "Ti", "Ti", "Ti", "Ti", "Ti", "Al", "Al", "Al", "Al", "Al", "Al", "Al", "Al", "Al", "Al", "Al", "Al", "Ti", "Ti", "Ti", "Ti", "Ti", "Ti", "Al", "Al", "Al"], "cartesian_positions_angstrom": [[2.22, 2.763, -16.848], [2.123, 8.426, -16.82], [5.135, 8.487, -16.786], [7.829, 8.342, -16.771], [2.087, 5.522, -16.783], [7.88, 2.684, -16.743], [7.964, 5.637, -16.746], [4.99, 2.619, -16.732], [5.127, 5.607, -16.719], [3.429, 1.14, -14.979], [0.678, 1.23, -14.914], [0.683, 3.978, -14.888], [3.655, 4.241, -14.867], [3.594, 7.021, -14.857], [0.864, 7.09, -14.83], [6.54, 1.308, -14.752], [6.448, 4.048, -14.701], [6.354, 6.964, -14.506], [2.207, 2.644, -13.274], [8.085, 5.425, -13.206], [4.813, 0.067, -13.14], [8.127, -0.02, -13.083], [4.823, 5.354, -12.949], [2.143, 8.541, -12.776], [2.124, 5.72, -12.522], [6.445, 2.277, -12.035], [6.592, 6.382, -11.119], [2.165, 2.444, -10.656], [2.163, 8.567, -10.118], [6.483, 0.133, -10.03], [6.499, 4.061, -9.886], [2.119, 4.867, -9.864], [8.611, 8.637, -8.489], [4.358, 8.641, -8.485], [4.345, 4.352, -8.372], [8.604, 4.329, -8.316], [4.325, 6.522, -6.878], [4.29, 2.147, -6.898], [-0.007, 6.526, -6.866], [0.027, 2.121, -6.879], [6.478, 2.16, -5.344], [6.478, 6.478, -5.344], [2.16, 2.16, -5.344], [2.16, 6.478, -5.344], [6.478, 4.319, -3.818], [6.478, 0.0, -3.818], [2.16, 4.319, -3.818], [2.16, 0.0, -3.818], [0.0, 0.0, -2.29], [0.0, 4.319, -2.29], [4.319, 0.0, -2.29], [4.319, 4.319, -2.29], [0.0, 2.16, -0.764], [0.0, 6.478, -0.764], [4.319, 2.16, -0.764], [4.319, 6.478, -0.764], [2.16, 6.478, 0.764], [2.16, 2.16, 0.764], [6.478, 6.478, 0.764], [6.478, 2.16, 0.764], [2.16, 0.0, 2.29], [2.16, 4.319, 2.29], [6.478, 0.0, 2.29], [6.478, 4.319, 2.29], [4.319, 4.319, 3.818], [4.319, 0.0, 3.818], [0.0, 4.319, 3.818], [0.0, 0.0, 3.818], [4.319, 6.478, 5.344], [4.319, 2.16, 5.344], [0.0, 6.478, 5.344], [0.0, 2.16, 5.344], [6.5, 2.083, 6.896], [6.475, 6.316, 6.867], [2.151, 2.266, 6.868], [2.128, 6.591, 6.914], [6.918, 4.198, 8.377], [2.135, 4.438, 8.454], [2.008, 0.192, 8.469], [6.796, 8.45, 8.407], [4.42, 0.158, 9.472], [4.573, 4.277, 9.48], [1.162, 1.319, 10.835], [7.056, 7.419, 10.891], [1.339, 4.336, 11.018], [4.496, 6.695, 11.19], [4.158, 2.16, 11.291], [7.073, 4.76, 11.428], [0.953, 7.116, 11.529], [7.058, 1.263, 11.533], [5.804, 3.012, 13.091], [5.361, 8.657, 13.083], [2.793, 5.988, 13.111], [2.54, 2.792, 13.128], [2.634, 0.055, 13.219], [5.657, 5.86, 13.28], [8.473, 2.899, 13.288], [8.39, 5.678, 13.388], [8.544, 0.112, 13.345], [4.094, 4.298, 15.056], [4.204, 1.572, 15.126], [4.137, 7.267, 15.137], [1.373, 4.421, 15.163], [7.043, 7.328, 15.172], [6.915, 1.411, 15.184], [7.009, 4.326, 15.196], [1.276, 1.476, 15.188], [1.215, 7.176, 15.211], [5.462, 8.586, 17.126], [8.386, 5.694, 17.109], [2.609, 2.841, 17.098], [2.818, 5.895, 17.11], [5.655, 3.023, 17.114], [8.55, 0.124, 17.121], [5.576, 5.803, 17.104], [8.455, 2.91, 17.131], [2.704, 0.046, 17.125], [4.139, 7.232, 19.072], [7.016, 4.359, 19.07], [1.262, 1.48, 19.071], [1.325, 4.421, 19.081], [4.193, 1.556, 19.074], [7.081, 7.291, 19.07], [6.958, 1.42, 19.07], [1.21, 7.174, 19.08], [4.084, 4.31, 19.077], [5.49, 8.585, 20.991], [8.357, 5.688, 21.038], [2.598, 2.833, 21.037], [2.816, 5.915, 21.046], [5.675, 3.021, 21.032], [8.549, 0.122, 21.025], [5.583, 5.808, 21.036], [8.438, 2.906, 21.012], [2.712, 0.045, 21.017]]}}, {"contact_face": "(110)", "contact_strains_percent": [2.0, -3.8], "area_angstrom2": 74.6, "formula": "Al40As33In28Ti23", "electron_barrier_eV": -0.36, "hole_barrier_eV": 0.61, "interface_energy_J_per_m2": 0.97, "k_mesh": [4, 2, 1], "largest_force_eV_per_angstrom": 0.09, "relaxation_settled": true, "thickest_mixed_layer_angstrom": 0.3, "contact_atoms": 63, "contact_atoms_over_3.6_angstrom_from_the_semiconductors": 38, "structure_from_the_learned_potential": {"lattice_angstrom": [[4.319, 4.319, 0.0], [-8.638, 8.638, 0.0], [4.369, -2.698, 36.042]], "species": ["Al", "Al", "Al", "Al", "Al", "Al", "Ti", "Ti", "Ti", "Al", "Al", "Al", "Ti", "Ti", "Ti", "As", "Al", "Al", "As", "As", "As", "As", "In", "In", "In", "In", "As", "As", "As", "As", "In", "In", "In", "In", "As", "As", "As", "As", "In", "In", "In", "In", "As", "As", "As", "As", "In", "In", "In", "In", "As", "As", "As", "As", "In", "In", "In", "In", "As", "As", "As", "As", "In", "In", "In", "In", "As", "As", "As", "As", "In", "In", "In", "In", "As", "As", "As", "Ti", "Ti", "Al", "As", "Al", "Ti", "Ti", "Ti", "Al", "Al", "Al", "Al", "Al", "Al", "Al", "Al", "Al", "Ti", "Ti", "Ti", "Al", "Al", "Al", "Ti", "Ti", "Ti", "Al", "Al", "Al", "Al", "Al", "Al", "Al", "Al", "Al", "Ti", "Ti", "Ti", "Al", "Al", "Al", "Ti", "Ti", "Ti", "Al", "Al", "Al"], "cartesian_positions_angstrom": [[-0.671, 2.896, -14.035], [-3.569, 5.778, -14.036], [-6.472, 8.639, -14.027], [-2.007, 10.22, -13.48], [0.834, 7.304, -13.394], [3.712, 4.405, -13.341], [-4.804, 10.235, -12.766], [-1.961, 7.442, -12.718], [0.975, 4.519, -12.678], [-1.69, 4.75, -12.24], [1.111, 1.83, -12.13], [-4.598, 7.642, -12.072], [-1.563, 2.107, -11.625], [-7.265, 7.769, -11.579], [-4.405, 4.983, -11.582], [-2.689, 9.537, -11.078], [-0.072, 6.589, -10.997], [3.058, 3.334, -10.91], [-2.666, 6.429, -10.283], [-5.849, 9.344, -10.22], [1.55, 4.957, -9.901], [-2.416, 3.899, -9.831], [-8.353, 8.53, -8.733], [-0.652, 8.717, -8.441], [-3.827, 8.699, -8.338], [-0.27, 4.3, -8.066], [0.016, 1.963, -6.969], [-0.049, 6.591, -6.847], [-4.313, 6.507, -6.885], [-4.262, 10.894, -6.9], [-6.478, 6.478, -5.344], [2.16, 2.16, -5.344], [-2.16, 2.16, -5.344], [-2.16, 6.478, -5.344], [-6.478, 8.638, -3.818], [2.16, 4.319, -3.818], [-2.16, 4.319, -3.818], [-2.16, 8.638, -3.818], [-4.319, 4.319, -2.29], [-4.319, 8.638, -2.29], [4.319, 4.319, -2.29], [0.0, 4.319, -2.29], [-4.319, 6.478, -0.764], [-4.319, 10.797, -0.764], [0.0, 2.16, -0.764], [0.0, 6.478, -0.764], [-2.16, 2.16, 0.764], [-2.16, 6.478, 0.764], [-6.478, 6.478, 0.764], [2.16, 2.16, 0.764], [-2.16, 4.319, 2.29], [-2.16, 8.638, 2.29], [-6.478, 8.638, 2.29], [2.16, 4.319, 2.29], [4.319, 4.319, 3.818], [0.0, 4.319, 3.818], [0.0, 8.638, 3.818], [-4.319, 8.638, 3.818], [0.0, 2.16, 5.344], [0.0, 6.478, 5.344], [-4.319, 6.478, 5.344], [-4.319, 10.797, 5.344], [-6.456, 6.504, 6.835], [2.167, 2.238, 6.824], [2.13, 6.535, 6.908], [-2.169, 6.361, 6.866], [-1.919, 8.583, 8.268], [2.053, 4.34, 8.416], [-6.544, 8.709, 8.364], [-2.251, 4.308, 8.616], [-4.179, 8.852, 9.483], [-0.13, 0.613, 9.872], [-0.039, 3.858, 10.075], [-0.093, 8.225, 10.268], [-2.986, 10.778, 11.03], [-3.426, 7.275, 11.665], [-6.118, 10.695, 11.74], [-5.889, 8.121, 12.185], [-0.119, 2.105, 12.267], [-1.142, 9.688, 12.535], [1.588, 6.699, 12.595], [-4.286, 12.441, 12.635], [-1.081, 7.068, 13.026], [1.725, 4.107, 13.213], [-3.921, 9.773, 13.268], [-1.004, 4.207, 13.793], [-6.796, 9.919, 14.038], [-3.889, 7.065, 14.059], [-3.715, 4.342, 14.402], [-6.641, 7.146, 14.56], [-0.91, 1.345, 14.616], [-2.167, 8.698, 15.142], [0.625, 5.832, 15.154], [-5.102, 11.571, 15.2], [0.744, 3.049, 15.796], [-2.082, 5.924, 15.773], [-5.002, 8.82, 15.845], [-4.772, 6.127, 16.435], [-7.683, 8.997, 16.471], [-1.909, 3.274, 16.372], [-3.121, 10.647, 16.998], [2.602, 4.913, 17.0], [-0.242, 7.785, 16.95], [-3.005, 7.892, 17.606], [-5.906, 10.782, 17.635], [-0.15, 5.022, 17.61], [-5.8, 7.985, 18.29], [-0.052, 2.24, 18.271], [-2.916, 5.114, 18.254], [-1.382, 9.524, 18.925], [-4.263, 12.41, 18.929], [1.486, 6.659, 18.906], [-4.145, 9.639, 19.553], [1.604, 3.89, 19.553], [-1.277, 6.762, 19.56], [-3.942, 6.968, 20.142], [-6.818, 9.857, 20.144], [-1.065, 4.1, 20.106], [-6.603, 7.178, 20.75], [-0.854, 1.426, 20.728], [-3.741, 4.295, 20.724], [-2.184, 8.723, 21.38], [-5.051, 11.619, 21.354], [0.683, 5.843, 21.358]]}, "structure_relaxed_in_r2scan": {"lattice_angstrom": [[4.319, 4.319, 0.0], [-8.638, 8.638, 0.0], [4.358, -2.719, 36.077]], "species": ["Al", "Al", "Al", "Al", "Al", "Al", "Ti", "Ti", "Ti", "Al", "Al", "Al", "Ti", "Ti", "Ti", "As", "Al", "Al", "As", "As", "As", "As", "In", "In", "In", "In", "As", "As", "As", "As", "In", "In", "In", "In", "As", "As", "As", "As", "In", "In", "In", "In", "As", "As", "As", "As", "In", "In", "In", "In", "As", "As", "As", "As", "In", "In", "In", "In", "As", "As", "As", "As", "In", "In", "In", "In", "As", "As", "As", "As", "In", "In", "In", "In", "As", "As", "As", "Ti", "Ti", "Al", "As", "Al", "Ti", "Ti", "Ti", "Al", "Al", "Al", "Al", "Al", "Al", "Al", "Al", "Al", "Ti", "Ti", "Ti", "Al", "Al", "Al", "Ti", "Ti", "Ti", "Al", "Al", "Al", "Al", "Al", "Al", "Al", "Al", "Al", "Ti", "Ti", "Ti", "Al", "Al", "Al", "Ti", "Ti", "Ti", "Al", "Al", "Al"], "cartesian_positions_angstrom": [[-0.673, 2.906, -14.047], [-3.572, 5.783, -14.044], [-6.483, 8.648, -14.042], [-2.01, 10.223, -13.462], [0.827, 7.322, -13.389], [3.71, 4.419, -13.349], [-4.794, 10.236, -12.791], [-1.996, 7.453, -12.717], [0.96, 4.52, -12.7], [-1.687, 4.753, -12.226], [1.103, 1.843, -12.13], [-4.611, 7.648, -12.081], [-1.584, 2.136, -11.6], [-7.271, 7.801, -11.575], [-4.371, 4.999, -11.542], [-2.683, 9.545, -11.086], [-0.082, 6.606, -10.984], [3.053, 3.337, -10.916], [-2.646, 6.43, -10.232], [-5.849, 9.4, -10.235], [1.48, 4.897, -9.966], [-2.418, 3.875, -9.794], [-8.329, 8.495, -8.747], [-0.677, 8.748, -8.476], [-3.766, 8.691, -8.354], [-0.259, 4.306, -8.039], [0.01, 1.947, -6.966], [-0.032, 6.603, -6.836], [-4.321, 6.507, -6.875], [-4.278, 10.877, -6.882], [-6.478, 6.478, -5.344], [2.16, 2.16, -5.344], [-2.16, 2.16, -5.344], [-2.16, 6.478, -5.344], [-6.478, 8.638, -3.818], [2.16, 4.319, -3.818], [-2.16, 4.319, -3.818], [-2.16, 8.638, -3.818], [-4.319, 4.319, -2.29], [-4.319, 8.638, -2.29], [4.319, 4.319, -2.29], [0.0, 4.319, -2.29], [-4.319, 6.478, -0.764], [-4.319, 10.797, -0.764], [0.0, 2.16, -0.764], [0.0, 6.478, -0.764], [-2.16, 2.16, 0.764], [-2.16, 6.478, 0.764], [-6.478, 6.478, 0.764], [2.16, 2.16, 0.764], [-2.16, 4.319, 2.29], [-2.16, 8.638, 2.29], [-6.478, 8.638, 2.29], [2.16, 4.319, 2.29], [4.319, 4.319, 3.818], [0.0, 4.319, 3.818], [0.0, 8.638, 3.818], [-4.319, 8.638, 3.818], [0.0, 2.16, 5.344], [0.0, 6.478, 5.344], [-4.319, 6.478, 5.344], [-4.319, 10.797, 5.344], [-6.46, 6.513, 6.848], [2.17, 2.248, 6.83], [2.131, 6.528, 6.926], [-2.17, 6.379, 6.883], [-1.934, 8.603, 8.278], [2.071, 4.343, 8.419], [-6.527, 8.729, 8.332], [-2.24, 4.318, 8.599], [-4.19, 8.819, 9.549], [-0.09, 0.62, 9.866], [-0.019, 3.868, 10.078], [-0.071, 8.263, 10.275], [-2.964, 10.841, 10.951], [-3.433, 7.158, 11.624], [-6.109, 10.659, 11.717], [-5.876, 8.08, 12.247], [-0.121, 2.127, 12.244], [-1.152, 9.686, 12.549], [1.594, 6.704, 12.537], [-4.28, 12.422, 12.619], [-1.05, 7.05, 13.01], [1.727, 4.119, 13.232], [-3.897, 9.768, 13.26], [-1.015, 4.195, 13.807], [-6.796, 9.91, 14.014], [-3.87, 7.062, 14.034], [-3.715, 4.308, 14.42], [-6.651, 7.129, 14.582], [-0.914, 1.337, 14.617], [-2.161, 8.684, 15.132], [0.618, 5.828, 15.153], [-5.104, 11.564, 15.18], [0.748, 3.046, 15.782], [-2.101, 5.905, 15.79], [-4.999, 8.812, 15.827], [-4.771, 6.115, 16.43], [-7.686, 8.996, 16.467], [-1.92, 3.261, 16.368], [-3.12, 10.647, 17.01], [2.597, 4.92, 17.017], [-0.25, 7.776, 16.966], [-3.003, 7.89, 17.612], [-5.908, 10.776, 17.643], [-0.158, 5.016, 17.62], [-5.803, 7.98, 18.305], [-0.056, 2.242, 18.276], [-2.926, 5.102, 18.271], [-1.385, 9.513, 18.941], [-4.272, 12.405, 18.946], [1.476, 6.652, 18.921], [-4.152, 9.628, 19.564], [1.589, 3.877, 19.563], [-1.292, 6.75, 19.582], [-3.949, 6.96, 20.168], [-6.824, 9.85, 20.173], [-1.076, 4.089, 20.135], [-6.608, 7.178, 20.777], [-0.855, 1.419, 20.752], [-3.754, 4.294, 20.742], [-2.192, 8.711, 21.408], [-5.076, 11.611, 21.386], [0.678, 5.835, 21.39]]}}], "notes_on_the_results": {"notes": ["in cells 1, 2 and 3 the two interfaces together are rich in the semiconductor's anions, as the search could choose among a face's endings and add atoms; a real contact with fewer to draw on could have another barrier", "at electron barriers under 0.11 eV the Fermi level is inside r²SCAN's own conduction band, whose electrons may hold the barrier up", "the search could add or remove atoms at the chemical potentials given, as if from a reservoir, and the interface energy includes what that gained; had the two crystals been their only source, with pure elements left over, the same cells would give 1.40 J/m², or less if those elements reacted in turn"]}, "run_times": ["structure search with the learned potential PET-MAD, 3 runs (124 to 135 atoms): 867 to 1,010 s each on 16 vCPUs (AMD EPYC).", "r²SCAN relaxation in our DFT code, 3 runs (124 to 135 atoms): 106 to 169 s each on 16 vCPUs (AMD EPYC, Intel Xeon).", "r²SCAN single point in our DFT code (130 atoms): 507 s on 16 vCPUs (AMD EPYC).", "r²SCAN single point in our DFT code, 2 runs (124 to 135 atoms): 206 to 243 s each on 16 vCPUs (AMD EPYC, Intel Xeon)."]}